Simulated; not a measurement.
{"formula": "Nb2VSb", "space_group": "P4_2/mmc", "property": "magnetic ground state among collinear orders", "method": {"name": "r²SCAN", "program": "dft", "known_error": "On metals of V to Ni other than oxides and halides in our tests, it told rightly whether a magnet has a net moment or is an antiferromagnet in 82 of 96, made strong magnets' net moments 14% too large on average, and gave moments to 13 of 22 that have no magnetic order. Its competing phases and elements may have used any of our builds. Put on one zero, their energies agreed within 0.13 meV per atom in nine of ten, but about one magnetic run in fifty ended in another state."}, "notes": ["The moments are spins alone, and a site's is that within a sphere whose radius is about 0.4 of its atom's shortest bond.", "The values with spin–orbit coupling rest on a further run, with no atom moved and the spins started along c. All the others leave it out.", "Plain r²SCAN's moments in the antiferromagnetic metals that we tested were about right where the measured ones are large, but 1 to 2 μB too high where those are about 2 μB or less. Plain r²SCAN also gives moments, small or large, to many metals that have no magnetic order."], "caution": "Some of these results are doubtful; see the notes after them.", "values": {"magnetic_order": "antiferromagnetic", "kind_of_order_is_decided_in_this_method": true, "net_moment_μB_per_formula_unit": 0.0, "site_moments_μB": {"V": [1.22, -1.22]}, "with_spin_orbit": {"sizes_of_spin_moments_μB": {"V": 1.18}}, "without_it_on_the_same_k_points": {"sizes_of_spin_moments_μB": {"V": 1.18}}, "list_of_orders": [{"order": "the ground state's order (spins opposed in all of the V–V pairs at 2.57 Å, none at 5.14 Å and all at 5.19 Å)", "energy_meV_per_magnetic_atom": -20}, {"order": "spins opposed in all of the V–V pairs at 2.57 Å, none at 5.14 Å and none at 5.19 Å", "energy_meV_per_magnetic_atom": -19.6}, {"order": "spins opposed in all of the V–V pairs at 2.57 Å, none at 5.14 Å and 3/4 at 5.19 Å", "energy_meV_per_magnetic_atom": -16.0}, {"order": "spins opposed in all of the V–V pairs at 2.57 Å, none at 5.14 Å and half at 5.19 Å (0.9 μB on V)", "energy_meV_per_magnetic_atom": -9.8}, {"order": "no moments", "energy_meV_per_magnetic_atom": 0}]}, "structure": {"cell": {"a": 5.211, "c": 5.15}, "sites": [["Nb", "4j", 0.2494, 0, 0], ["V", "2f", 0.5, 0.5, 0.25], ["Sb", "2c", 0, 0.5, 0]], "relaxed_in": "r²SCAN", "starting_structure": "a calculated one from the Open Quantum Materials Database"}, "ground_state": {"method": "r²SCAN", "program": "dft", "energy_above_hull_meV_per_atom": 62}, "notes_on_the_results": {"notes": ["By their coarse meshes of k-points, the list's energies can be several meV off.", "Spins are opposed in all of the V–V pairs at 2.58 Å. The spins form alternating (112) layers, 2.1 Å apart. Only some starts reach its moments, and DFT often gives such a metal moments that the real one lacks, so this one's may not be real.", "This is the lowest state found from 14 collinear starts. The list's distances and energies, per V, are from rougher runs with fewer k-points, on the structure relaxed from parallel spins. With the two compared states relaxed and with the full k-points, this state lies 25 meV per V below the state without moments."]}}